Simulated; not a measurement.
{"formula": "BaCa2Ti2O7", "space_group": "I4/mmm", "property": "elastic stiffness", "method": {"name": "r²SCAN, from the stresses under strains of about 1% with the atoms relaxed, at 0 K", "program": "dft", "known_error": "In our tests of r²SCAN on semiconductors and insulators without moments, the bulk modulus was typically 6% from the measured one (167 crystals), and the shear modulus 4%, mostly too high (57)."}, "notes": ["The constants are the independent ones, in Voigt's notation, with x along a and y in the plane of a and b.", "The first three moduli are a polycrystal's, as Hill's means of Reuss's and Voigt's bounds, and they give the sound speeds and the Debye temperature. The hydrostatic bulk modulus is a single crystal's, in the limit of zero pressure. The minimum conductivity is Cahill's estimate of what vibrations alone would carry in the same solid fully disordered, at high temperature, and isn't the crystal's.", "An elastically stable crystal can still have unstable vibrations.", "The remaining notes are on the crystal's structure and ground state.", "The gap in r²SCAN is typically 20 to 30% too narrow, by our tests."], "structure": {"cell": {"a": 3.914, "c": 19.777}, "sites": [["Ba", "2a", 0, 0, 0], ["Ca", "4e", 0, 0, 0.1855], ["Ti", "4e", 0, 0, 0.3945], ["O", "2b", 0, 0, 0.5], ["O", "4e", 0, 0, 0.2989], ["O", "8g", 0, 0.5, 0.1052]], "relaxed_in": "r²SCAN", "starting_structure": "a calculated one, made by putting other elements into a structure from the Materials Project or the Crystallography Open Database and relaxing it with the learned potential PET-OMat"}, "values": {"bulk_modulus_GPa": 160, "shear_modulus_GPa": 95.5, "young_modulus_GPa": 239, "poisson_ratio": 0.25, "elastically_stable": true, "elastic_constants_GPa": {"C11": 289, "C12": 88.0, "C13": 102, "C33": 281, "C44": 93.4, "C66": 103}, "density_g_per_cm3": 4.66, "hydrostatic_bulk_modulus_GPa": 160, "bulk_modulus_bounds_GPa": [160, 160], "shear_modulus_bounds_GPa": [95.4, 95.7], "universal_anisotropy_index": 0.02, "bulk_over_shear_modulus": 1.68, "young_moduli_along_x_y_z_GPa": [241, 241, 226], "linear_compressibilities_along_x_y_z_per_TPa": [2.11, 2.11, 2.03], "longitudinal_sound_speed_km_per_s": 7.85, "transverse_sound_speed_km_per_s": 4.53, "mean_sound_speed_km_per_s": 5.03, "debye_temperature_K": 643, "minimum_lattice_thermal_conductivity_W_per_m_K": 1.7}, "ground_state": {"method": "r²SCAN", "program": "dft", "energy_above_hull_meV_per_atom": 26, "magnetic_order": "none"}, "run_times": {"this_property": ["r²SCAN relaxation in a fixed cell for the elastic constants, 5 runs (12 atoms, 128 k-points): from 10 s (3 steps) to 66 s (6 steps) on 4 vCPUs, summing to 2.8 min."]}}